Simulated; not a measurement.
{"formula": "RhH", "space_group": "Fm-3m", "property": "surface energy and work function", "of": {"face": "(1 1 0)", "termination": "half a plane of RhH, with RhH at 1.42 Å beneath it as cut"}, "method": {"name": "r²SCAN on a slab", "program": "dft", "known_error": "In our r²SCAN tests on four faces of Fe and Ni, work functions were 0.25 to 1.0 eV too low, and Fe's mean surface energy matched measurement; other magnets' are untested."}, "notes": ["The slab was started in the crystal's magnetic order, and no other was tried at the face.", "The surface stress is rough: in our test on one face of a metal, it went from 0.8 to 1.9 N/m with the mesh and the thickness.", "The moments are sizes, for each element's outermost atoms, however deep those lie. Each is within a sphere whose radius is about 0.4 of its atom's shortest bond, so a change in that bond at the face changes the value by that alone.", "The cut leaves half of one plane on each side, and a face that ends in a whole plane can have very different values.", "The cut breaks 52.5 Rh–Rh (2.84 Å) and 43.8 Rh–H (2.01 Å) bonds per nm², for the two new faces together.", "The slab is bare and stoichiometric. A learned potential (PET-OMat) chose its cut and starting positions, from which r²SCAN relaxed it, with its middle held. A reconstruction may have been missed, and no other thickness was tried.", "The remaining notes are on the crystal's structure and ground state.", "r²SCAN can give a metal moments that are too large, or that the real one lacks, and can choose the wrong order."], "caution": "The crystal's structure or ground state is in some doubt; see the notes after the results.", "values": {"surface_energy_J_per_m2": 1.68, "work_function_eV": 4.84, "tensile_surface_stress_averaged_over_directions_N_per_m": 2.1, "outer_atoms_move_out_from_slab_middle_A": {"Rh": -0.2, "H": -0.21}, "moment_within_spheres_of_topmost_atoms_μB": {"Rh": 0.52}, "their_moment_within_spheres_in_the_crystal_μB": {"Rh": 0.63}}, "structure": {"cell": {"a": 4.02}, "sites": [["Rh", "4a", 0, 0, 0], ["H", "4b", 0.5, 0.5, 0.5]], "relaxed_in": "r²SCAN", "starting_structure": "a calculated one from the Materials Project", "slab": {"atoms": 32, "thickness_A": 11.4, "surface_cell": {"a": 2.84, "b": 8.04, "gamma": 90.0}}}, "ground_state": {"method": "r²SCAN", "program": "dft", "energy_above_hull_meV_per_atom": 73, "magnetic_order": "ferromagnetic"}, "notes_on_the_results": {"notes": ["Another cut of this face gives 1.73 J/m².", "The remaining notes are on the crystal's structure and ground state.", "The ground state leaves out spin–orbit coupling, which is strong on Rh, and can change or remove the moments, and with them the order and any gap."]}, "run_times": {"this_property": ["The learned potential PET-OMat, first guess at the structure, which DFT may not use (2 atoms): 7 s on 4 vCPUs (Intel Xeon).", "The learned potential PET-OMat, screening and relaxations of candidate slabs, 3 runs (at most 96 atoms): from 23 s (1 face) to 88 s (7 faces) on 16 vCPUs, summing to 2.4 min.", "r²SCAN relaxation in a fixed cell, 5 runs (spin-polarised, cell with vacuum): from 11 s (14 atoms, 169 k-points, 4 steps) to 52 s (32 atoms, 65 k-points, 5 steps) on 16 vCPUs (AMD EPYC), summing to 2.1 min.", "r²SCAN single point, 6 runs (spin-polarised): from 12 s (14 atoms, 361 k-points, cell with vacuum) to 1.8 min (28 atoms, 209 k-points, cell with vacuum) on 16 vCPUs, summing to 4.3 min.", "r²SCAN single point, 4 runs (spin-polarised): from 40 s (2 atoms, 10,108 k-points) to 99 s (4 atoms, 5,852 k-points) on 4 vCPUs (Intel Xeon), summing to 4.5 min.", "Together these used 2.7 vCPU-hours.", "These runs were for 5 cuts of its faces together."]}}